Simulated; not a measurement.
{"subject": "Segregation of O as an interstitial to the Σ3 (111)[1-10] symmetric tilt boundary of NiSi2 (fluorite)", "series": ["Guests as interstitials at the Σ3 (111)[1-10] symmetric tilt boundary of NiSi2 (fluorite), in which the guest changes", "O as an interstitial at the grain boundaries of NiSi2 (fluorite), in which the boundary changes"], "method": "Plane-wave PAW r²SCAN, at a cutoff of 540 eV, with no spin–orbit coupling, zero-point energy or entropy. The periodic cell has 210 sites and one guest for every 0.88 nm² of the boundary, 10.1 Å from its images. Its size is fixed, and its second boundary, whose atoms are held, is 16.4 Å away. The learned potential PET-MAD proposed forms at the boundary from 46 starts. r²SCAN relaxed 8 of those forms, mostly the likeliest to be lowest. The perfect crystal, in a cell of 96 sites, was searched likewise. Throughout, the perfect crystal included, the guest is an added atom. It may prefer another sort of site, which isn't compared here. A guest beside a vacancy wasn't tried, and a large one may lie lower there. Relaxations ran to 0.015 eV/Å, looser than the program's default, on 4 k-points with a Gaussian smearing of 0.25 eV. Each energy is a single point on 21 k-points, at a smearing of 0.15 eV, with a search for lower electronic states, extrapolated to no smearing. In those the program solves a few k-points and interpolates to the rest, which isn't its default, and the search's trials take a coarser mesh. The other cells' meshes are about as dense. The other methods are such single points on r²SCAN's lowest structures, scaled to their own volume of NiSi2: PBEsol (510 eV, lengths × 1.0007) and RPBE (510 eV, lengths × 1.0174). Neighbours are an element's atoms up to 1.25 times as far as its nearest. A segregation energy is a form's energy less that of the guest's lowest form in the perfect crystal, so a negative one means that the boundary binds it. Whether the guest would dissolve or precipitate isn't tested.", "known_errors": "In our tests on 6 cases in conducting compounds, twice the area moved the lowest segregation energy by 0.03 eV on average (3% of the mean size, and at most 0.05 eV), and the change in the work of separation by 0.02 eV on average (2% of the mean size, and at most 0.03 eV). Harder searches on other potentials found a form over 0.05 eV lower, in the bulk or at the boundary, in 1 of 20 random cases, and on the faces in 1 of 20. The wider cells were of NiAl, RuAl and TiN, the searches were in those, ZrN and TaN, and neither had a silicide or an antisite. An added guest in a conducting compound has many forms. ", "lab_check": "Too few measurements could be compared to pass or fail our segregation energies in conducting compounds. Against the only one, a loosely measured free energy in NiAl, r²SCAN bound the guest too strongly, by 438% of the measured size.", "clean_boundary": {"method": "r²SCAN", "crystal": "fluorite", "sigma": 3, "disorientation_deg": 60.0, "energy_J_m2": 0.639, "excess_volume_A": 0.82, "work_of_separation_J_m2": 1.59, "roomiest_hole_radius_A": 2.51, "roomiest_hole_radius_in_the_bulk_A": 2.33, "repeat_in_coincidence_cells": 1, "found_by": "A search of 7,980 trials on interatomic potentials, ranked by the learned PET-MAD, varied the grains' slide, the boundary's number of atoms and its repeat, at the crystal's composition. r²SCAN relaxed the lowest candidates, and this is the lowest of those that ended soundly, or the simplest that ties with it."}, "in_the_perfect_crystal": [{"form": "interstitial", "r²SCAN": {"nearest_site_of_the_clean_cell_A": 1.39, "guest_to_neighbours_A": {"Si": [1.67, 1.67], "Ni": [1.9]}, "guest_Voronoi_volume_A3": 11.4, "largest_move_of_the_host_A": 0.43, "guest_Bader_charge_e": -1.66}}], "at_the_boundary": [{"form": "interstitial, on the plane", "such_places_per_nm2": 7.96, "r²SCAN": {"nearest_site_of_the_clean_cell_A": 1.2, "guest_to_neighbours_A": {"Si": [1.59, 1.59]}, "guest_Voronoi_volume_A3": 19.2, "largest_move_of_the_host_A": 0.39, "guest_Bader_charge_e": -1.71, "segregation_energy_eV": -1.72}}, {"form": "interstitial, 3.7 Å from the plane", "such_places_per_nm2": 47.76, "r²SCAN": {"nearest_site_of_the_clean_cell_A": 1.36, "guest_to_neighbours_A": {"Si": [1.66, 1.71], "Ni": [1.92]}, "guest_Voronoi_volume_A3": 11.8, "largest_move_of_the_host_A": 0.64, "guest_Bader_charge_e": -1.64, "segregation_energy_eV": -0.63}}, {"form": "interstitial, 1.4 Å from the plane", "such_places_per_nm2": 47.76, "r²SCAN": {"nearest_site_of_the_clean_cell_A": 1.2, "guest_to_neighbours_A": {"Si": [1.68, 1.76], "Ni": [2.06, 2.15]}, "guest_Voronoi_volume_A3": 13.1, "largest_move_of_the_host_A": 0.57, "guest_Bader_charge_e": -1.62, "segregation_energy_eV": -0.31}}, {"form": "interstitial, 0.5 Å from the plane", "such_places_per_nm2": 47.76, "r²SCAN": {"nearest_site_of_the_clean_cell_A": 1.86, "guest_to_neighbours_A": {"Si": [1.8, 1.8], "Ni": [1.96]}, "guest_Voronoi_volume_A3": 13.2, "largest_move_of_the_host_A": 0.34, "guest_Bader_charge_e": -1.55, "segregation_energy_eV": 0.02}}, {"form": "near a site of Ni, whose atom it has pushed into a hole, 3.0 Å from the plane", "such_places_per_nm2": 15.92, "r²SCAN": {"site_without_the_guest": {"neighbours": "7 Si at a mean 2.31 Å", "Voronoi_volume_A3": 12.6}, "guest_off_that_site_A": 1.17, "guest_to_neighbours_A": {"Si": [1.69, 1.87, 1.88]}, "guest_Voronoi_volume_A3": 12.4, "largest_move_of_the_host_but_for_the_pushed_atom_A": 0.8, "guest_Bader_charge_e": -1.75, "segregation_energy_eV": 0.05}}], "lowest_form": {"segregation_energy_eV": {"r²SCAN": -1.72, "PBEsol": -1.58, "RPBE": -1.69}, "agreement": "The methods agree on the sign. In r²SCAN, PBEsol and RPBE the boundary binds the guest. They span 0.14 eV, or 8% of the largest."}, "cohesion": {"method": "The cell is parted at the weakest cut that was found for the clean boundary (others may be as weak) by 13 Å of vacuum, with a dipole correction, and relaxed. The change in the work of separation is the guest's energy on the faces less that in its lowest form at the boundary (Rice and Wang's measure), so a positive one strengthens it and a negative one embrittles it. This is ideal brittle parting, with no plasticity, and it matters only as far as the guest gathers there. r²SCAN relaxed 3 of the potential's forms on the faces.", "lab_check": "Too few measurements could be compared to pass or fail our changes to cohesion in conducting compounds. r²SCAN had the right sign for 0 of 2 guests that mechanical tests find to strengthen NiAl's boundaries, or for 2 of 2 with the guest left where the cut finds it. No other compound was checked.", "with_the_guest_in_its_lowest_form_on_or_just_under_either_face": {"form": "added, 1.8 Å beyond the outermost plane of a face that ends in Si", "r²SCAN": {"guest_to_neighbours_A": {"Si": [1.54]}, "largest_move_of_the_host_A": 0.21, "guest_Bader_charge_e": -1.42, "change_in_work_function_eV": 0.99, "segregation_energy_eV": -1.47}, "change_in_work_of_separation_eV_per_guest": {"r²SCAN": 0.24, "PBEsol": 0.2, "RPBE": 0.14}, "at_this_coverage": {"r²SCAN": {"J_m2": 0.04, "percent_of_the_clean_work": 2.8}}, "agreement": "The methods agree on the sign. In r²SCAN, PBEsol and RPBE it raises the work of separation of the boundary. They span 0.10 eV, or 42% of the largest."}, "with_the_guest_left_where_that_cut_finds_it": "the same form"}, "structure": {"about": "The lowest form at the boundary, relaxed in r²SCAN, in Å, from the guest outwards. The boundary is normal to z.", "cell": [[9.521, -3.298, 0.0], [7.617, 6.597, 0.0], [0.0, 0.0, 32.734]], "atoms": "O 0.00 0.00 0.00; Si 0.03 0.03 1.59; Si 0.03 0.03 -1.59; Ni 0.03 -2.20 2.19; Ni 0.03 -2.20 -2.19; Ni -1.90 1.15 -2.19; Ni -1.90 1.15 2.19; Ni 1.96 1.14 -2.19; Ni 1.96 1.14 2.19; Si -1.91 -1.09 2.72; Si -1.91 -1.09 -2.72; Si 1.97 -1.10 2.72; Si 1.97 -1.10 -2.72; Si 0.03 2.27 2.72; Si 0.03 2.27 -2.72; Si -1.86 -3.27 -1.21; Si -1.86 -3.27 1.21; Si -3.76 0.04 1.21; Si -3.76 0.04 -1.21; Si 1.91 -3.26 1.21; Si 1.91 -3.26 -1.21; Si -1.88 3.31 1.21; Si -1.88 3.31 -1.21; Si 3.83 0.04 -1.21; Si 3.83 0.04 1.21; Si 1.94 3.31 1.21; Si 1.94 3.31 -1.21; Ni -3.78 -2.17 2.09; Ni -3.78 -2.17 -2.09; Ni 3.84 -2.18 -2.09; Ni 3.84 -2.17 2.09; Ni 0.03 4.43 2.09; Ni 0.03 4.43 -2.09; Si 0.03 -2.18 4.40; Si 0.03 -2.18 -4.40; Si -1.88 1.14 4.40; Si -1.88 1.14 -4.40; Si 1.95 1.14 -4.40; Si 1.95 1.14 4.40; Si 0.03 -4.40 2.70; Si 0.03 -4.40 -2.70; Si -3.80 2.24 2.70; Si -3.81 2.24 -2.70; Si 3.86 2.24 -2.70; Si 3.86 2.24 2.70; Ni -1.88 -1.07 5.15; Ni -1.88 -1.07 -5.15; Ni 1.94 -1.07 5.15; Ni 1.94 -1.07 -5.15; Ni 0.03 2.24 -5.16; Ni 0.03 2.24 5.15; Si 0.03 0.04 5.87; Si 0.03 0.03 -5.87; Si -3.78 -2.17 4.33; Si -3.78 -2.17 -4.33; Si 3.85 -2.17 -4.33; Si 3.85 -2.17 4.33; Si 0.03 4.44 -4.33; Si 0.03 4.44 4.33; Ni 5.74 1.13 -2.10; Ni 5.74 1.13 2.10; Si -5.68 -1.07 2.66; Si -5.68 -1.07 -2.67; Ni 0.03 -4.38 5.16; Ni 0.03 -4.38 -5.16; Ni -3.79 2.24 5.16; Ni -3.79 2.24 -5.16; Ni 3.85 2.24 -5.16; Ni 3.85 2.24 5.16; Si -1.87 -3.27 5.88; Si -1.87 -3.27 -5.88; Si -3.78 0.03 5.87; Si -3.79 0.03 -5.87; Si 1.94 -3.27 5.87; Si 1.94 -3.27 -5.87; Si -1.88 3.33 5.88; Si -1.88 3.33 -5.88; Si 3.84 0.04 -5.88; Si 3.84 0.04 5.88; Si 1.94 3.34 -5.87; Si 1.94 3.34 5.87; Si 5.74 1.13 -4.34; Si 5.75 1.13 4.34; Ni -5.68 -1.07 5.13; Ni -5.68 -1.07 -5.13; Si -1.88 -1.06 7.46; Si -1.88 -1.06 -7.46; Si 1.94 -1.06 7.46; Si 1.94 -1.06 -7.46; Si 0.03 2.24 7.46; Si 0.03 2.24 -7.46; Ni 0.03 0.04 8.21; Ni 0.03 0.04 -8.21; Si 0.03 -4.37 7.46; Si 0.03 -4.37 -7.46; Si -3.78 2.24 7.46; Si -3.78 2.24 -7.46; Si 3.85 2.24 7.46; Si 3.85 2.24 -7.46; Ni -1.87 -3.26 8.22; Ni -1.87 -3.26 -8.22; Ni -3.78 0.04 8.21; Ni -3.78 0.04 -8.21; Ni 1.94 -3.26 8.21; Ni 1.94 -3.27 -8.21; Ni -1.88 3.33 8.22; Ni -1.88 3.33 -8.22; Ni 3.84 0.04 8.22; Ni 3.84 0.04 -8.22; Ni 1.94 3.34 8.21; Ni 1.94 3.34 -8.21; Si 0.03 -2.16 8.98; Si 0.03 -2.16 -8.98; Si -1.87 1.13 8.98; Si -1.87 1.13 -8.98; Si 1.93 1.14 8.98; Si 1.93 1.14 -8.98; Si -5.68 -1.06 7.44; Si -5.68 -1.06 -7.44; Si -3.78 -2.16 8.98; Si -3.78 -2.16 -8.98; Si 3.84 -2.16 8.98; Si 3.84 -2.16 -8.98; Si 0.03 4.43 8.98; Si 0.03 4.43 -8.98; Si 0.03 0.04 10.55; Si 0.03 0.04 -10.56; Si 5.74 1.14 8.98; Si 5.74 1.14 -8.98; Si -1.87 -3.26 -10.56; Si -1.87 -3.26 10.56; Si -3.78 0.04 -10.56; Si -3.78 0.04 10.56; Si 1.94 -3.26 10.56; Si 1.94 -3.26 -10.56; Si -1.87 3.34 10.56; Si -1.87 3.34 -10.56; Si 3.84 0.04 10.56; Si 3.84 0.04 -10.56; Si 1.94 3.34 10.56; Si 1.94 3.34 -10.56; Ni 0.03 -2.16 11.28; Ni 0.04 -2.16 -11.28; Ni -1.87 1.14 11.28; Ni -1.87 1.14 -11.28; Ni 1.93 1.14 11.28; Ni 1.93 1.14 -11.28; Ni -3.77 -2.16 -11.28; Ni -3.78 -2.16 11.28; Ni 3.84 -2.16 11.28; Ni 3.84 -2.16 -11.28; Ni 0.03 4.44 11.28; Ni 0.03 4.44 -11.28; Si -1.87 -1.06 12.07; Si -1.87 -1.06 -12.07; Si 1.94 -1.06 12.07; Si 1.94 -1.06 -12.07; Si 0.03 2.24 12.07; Si 0.03 2.24 -12.07; Ni 5.74 1.14 11.28; Ni 5.75 1.14 -11.28; Si 0.03 -4.36 12.07; Si 0.03 -4.36 -12.07; Si -3.78 2.24 12.07; Si -3.78 2.24 -12.07; Si 3.84 2.24 12.07; Si 3.84 2.24 -12.07; Si -5.68 -1.06 -12.07; Si -5.68 -1.06 12.07; Si 0.03 -2.15 13.72; Si 0.04 -2.15 -13.72; Si -1.87 1.15 13.72; Si -1.87 1.15 -13.72; Si 1.94 1.15 13.72; Si 1.94 1.15 -13.72; Si -3.77 -2.15 -13.73; Si -3.77 -2.15 13.73; Si 3.84 -2.15 13.72; Si 3.84 -2.15 -13.73; Si 0.03 4.45 13.72; Si 0.03 4.45 -13.73; Ni -1.87 -1.05 14.30; Ni -1.87 -1.05 -14.30; Ni 1.94 -1.05 14.30; Ni 1.94 -1.05 -14.30; Ni 0.03 2.25 14.30; Ni 0.03 2.25 -14.30; Si 5.75 1.15 13.73; Si 5.75 1.15 -13.73; Ni 0.03 -4.35 14.30; Ni 0.03 -4.35 -14.30; Ni -3.77 2.25 14.30; Ni -3.77 2.25 -14.30; Ni 3.84 2.25 14.30; Ni 3.84 2.25 -14.30; Si 0.03 0.05 15.17; Si 0.03 0.05 -15.17; Ni -5.68 -1.05 14.30; Ni -5.68 -1.05 -14.30; Si -1.87 -3.25 15.17; Si -1.87 -3.25 -15.17; Si -3.77 0.05 15.17; Si -3.77 0.05 -15.17; Si 1.94 -3.25 15.17; Si 1.94 -3.25 -15.17; Si -1.87 3.34 15.17; Si -1.87 3.34 -15.17; Si 3.84 0.05 15.17; Si 3.84 0.05 -15.17; Si 1.94 3.34 15.17; Si 1.94 3.34 -15.17"}, "run_times": ["relaxations with the learned potential PET-MAD, which propose the guest's sites, 3 runs (96 to 210 atoms): 267 to 444 s each on 16 vCPUs (AMD EPYC).", "r²SCAN relaxation, 2 runs (96 to 97 atoms): 122 to 123 s each on 8 vCPUs (AMD EPYC).", "r²SCAN single point, with a search for lower electronic states, in the DFT code, 2 runs (96 to 97 atoms): 524 to 556 s each on 8 vCPUs (AMD EPYC, Intel Xeon).", "PBEsol stresses of the perfect crystal, for its lattice, in the DFT code (3 atoms): 6 s on 16 vCPUs (AMD EPYC).", "PBEsol single point, with a search for lower electronic states, in the DFT code, 2 runs (96 to 97 atoms): 257 to 288 s each on 8 vCPUs (AMD EPYC, Intel Xeon).", "RPBE stresses of the perfect crystal, for its lattice, in the DFT code (3 atoms): 6 s on 16 vCPUs (AMD EPYC).", "RPBE single point, with a search for lower electronic states, in the DFT code, 2 runs (96 to 97 atoms): 280 to 368 s each on 8 vCPUs (AMD EPYC, Intel Xeon).", "r²SCAN relaxation, 14 runs (210 to 211 atoms): 198 to 702 s each on 16 vCPUs (AMD EPYC, Intel Xeon).", "r²SCAN single point, with a search for lower electronic states, in the DFT code, in which at least one calculation stopped for want of memory (210 atoms): 1,194 s on 16 vCPUs (AMD EPYC).", "r²SCAN single point, with a search for lower electronic states, in the DFT code (210 atoms): 762 s on 32 vCPUs (AMD EPYC).", "r²SCAN single point, with a search for lower electronic states, in the DFT code, 5 runs (211 atoms): 1,286 to 1,783 s each on 16 vCPUs (AMD EPYC).", "PBEsol single point, with a search for lower electronic states, in the DFT code, 4 runs (210 to 211 atoms): 38 to 46 s each on one H200.", "RPBE single point, with a search for lower electronic states, in the DFT code, 4 runs (210 to 211 atoms): 29 to 51 s each on one H200.", "RPBE single point, with a search for lower electronic states, in the DFT code, in which at least one calculation stopped for want of memory (210 atoms): 675 s on 16 vCPUs (AMD EPYC).", "r²SCAN relaxation, 5 runs (210 to 211 atoms): 15 to 40 s each on one H200.", "r²SCAN single point, with a search for lower electronic states, in the DFT code, 3 runs (210 to 211 atoms): 112 to 121 s each on one H200."]}